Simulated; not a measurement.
{"material": "amorphous Si₅₅B₃₈K₇ oxide", "family": "silicate glasses and oxynitrides", "design": {"base": "Si", "second": "B", "second_percent": 38, "third": "K", "third_percent": 7, "fourth": null, "fourth_percent": 0, "nitrogen": 0}, "nominal_atomic_percent": {"B": 14.05, "K": 2.59, "O": 63.03, "Si": 20.33}, "method": "One cell of this glass, which learned potentials quenched from the melt and DFT then relaxed. One cell's values scatter about the glass's. Springs kept the hot anions from pairing. So fast a quench leaves more disorder than a real glass has, and the composition may really crystallise or unmix. VASP then calculated the cells in r²SCAN+rVV10 at one k-point, without spin. A cell counts as relaxed if no force is over 0.15 eV/Å. A learned potential proposes how the ions follow a strain or a field, and directions in which it slides are pinned. That can leave one cell's modulus a fifth too high. The moduli are Voigt's averages, an upper bound. Neighbours are counted within 1.32 times the cation's usual distance to its three nearest anions, and their means are over the cations. The mean bond length averages each kind of bond's median. The formation energy is from the elements' crystals and molecules, whose runs had their own cutoff and k-meshes, with no correction. The electrons' responses are plain r²SCAN's. The spectrum is of independent electrons on a finer mesh, with the empty bands raised by HSE06's shift. Tauc's line is fitted where α is 30,000 to 200,000 per cm, and no gap is given where it ends well below the cells' lowest transitions. The index is at 633 nm, from ε∞ in a finite field, with that spectrum's dispersion.", "check_against_measurements": {"summary": "Against measurements on dense films and bulk glasses of oxides and oxynitrides, this method's mean error, and its root-mean-square error in a change, were: density 1% low and 5% (45 cases); Young's modulus 18% low and 21% (29 cases); index 1% high and 3% (34 cases); dielectric constant κ 3% low and 37% (76 cases); Tauc gap 13% low and 23% (31 cases, and 1 with no value). Over amorphous materials of all sorts, they were 1% high and 2% for 50 bond lengths, and 1% high and 13% for 53 coordination numbers. No formation energy or thermal conductivity was compared.", "properties": {"density": {"bar": "met", "least_change_taken_as_resolved": "12%"}, "Young's modulus": {"bar": "missed, with an error in a change of 21% (23% among films), against a bar of 11% and 64% for predicting no change", "least_change_taken_as_resolved": "26%"}, "refractive index": {"bar": "missed, with an error in a change of 4.1% among films, against a bar of 3.5% and 19% for predicting no change", "least_change_taken_as_resolved": "7%"}, "dielectric constant κ": {"bar": "missed, with an error in a change of 37% (45% among films), against a bar of 15% and 90% for predicting no change", "least_change_taken_as_resolved": "57%"}, "Tauc gap": {"bar": "missed, with an error in a change of 23%, against a bar of 9% and 39% for predicting no change", "least_change_taken_as_resolved": "26%"}, "mean bond length": {"bar": "missed, with an error in a change of 2.7% among films, against a bar of 2% and 22% for predicting no change", "least_change_taken_as_resolved": "4%"}, "mean coordination number": {"bar": "missed, with an error in a change of 13% (15% among films), against a bar of 10% and 69% for predicting no change", "least_change_taken_as_resolved": "17%"}}}, "atoms_in_the_cell": {"B": 14, "K": 2, "O": 62, "Si": 20}, "density_g_per_cm3": 2.07, "youngs_modulus_gpa": 40.365, "mean_coordination": 3.861, "mean_bond_length_angstrom": 1.697, "formation_energy_ev_per_atom": -2.793, "bulk_modulus_gpa": 28.749, "shear_modulus_gpa": 15.942, "failures": [], "structure_from_the_learned_potential": {"cubic_cell_side_angstrom": 11.224, "positions_angstrom": {"B": [[3.126, 5.701, 0.253], [1.517, 7.163, 3.63], [7.186, 2.915, 1.217], [3.872, 6.492, 4.144], [10.881, 8.429, 10.264], [6.055, 5.588, 3.418], [8.262, 2.081, 3.309], [5.923, 0.18, 10.699], [7.775, 0.045, 6.86], [10.665, 10.419, 0.554], [5.948, 11.044, 8.437], [1.127, 2.883, 3.354], [4.304, 9.233, 8.262], [6.621, 7.149, 10.923]], "K": [[11.037, 0.946, 5.823], [4.803, 5.191, 6.975]], "O": [[5.961, 3.336, 0.756], [10.193, 9.334, 10.928], [2.755, 0.382, 1.255], [2.262, 0.13, 9.967], [3.187, 6.794, 10.671], [8.974, 0.973, 3.648], [8.99, 5.381, 5.442], [5.933, 7.922, 0.589], [2.349, 10.047, 3.434], [9.548, 10.762, 1.46], [8.448, 9.607, 3.668], [0.626, 10.008, 1.317], [8.4, 1.189, 7.249], [3.381, 5.112, 4.458], [0.653, 8.093, 3.152], [10.206, 7.507, 9.465], [9.915, 3.157, 7.483], [1.621, 1.596, 3.348], [1.903, 4.911, 6.535], [10.147, 3.094, 10.106], [1.034, 8.332, 10.278], [6.672, 5.225, 2.243], [4.921, 9.526, 2.506], [8.895, 5.358, 10.091], [1.113, 3.501, 4.569], [5.027, 6.412, 3.307], [4.443, 9.814, 5.044], [7.553, 7.635, 10.053], [6.625, 0.327, 9.509], [0.771, 3.525, 2.2], [8.466, 3.201, 4.085], [1.901, 6.651, 8.394], [6.345, 10.511, 0.417], [6.507, 5.044, 4.614], [4.202, 5.292, 0.971], [5.033, 8.541, 7.341], [3.225, 8.737, 8.88], [6.478, 11.015, 7.185], [10.938, 10.471, 3.718], [8.478, 10.379, 6.126], [10.977, 0.352, 10.929], [8.293, 3.325, 0.539], [6.386, 5.79, 10.901], [4.718, 10.483, 8.646], [2.854, 7.276, 3.47], [4.127, 0.693, 3.412], [7.333, 2.106, 2.303], [4.283, 7.154, 5.403], [8.455, 6.569, 7.77], [4.724, 0.825, 10.826], [3.2, 2.854, 1.773], [0.566, 1.688, 8.725], [2.004, 4.922, 0.347], [6.694, 8.455, 5.312], [7.431, 3.541, 6.491], [10.927, 6.311, 6.935], [7.77, 3.184, 9.063], [9.262, 7.969, 5.65], [1.467, 2.427, 11.025], [0.945, 6.105, 4.309], [3.921, 9.605, 0.1], [0.613, 4.437, 8.679]], "Si": [[3.947, 10.275, 3.578], [5.298, 9.362, 0.945], [10.98, 3.092, 8.736], [0.962, 1.079, 10.234], [0.964, 5.615, 7.643], [1.867, 3.435, 0.979], [9.419, 6.575, 6.445], [9.458, 10.736, 3.032], [3.0, 1.388, 2.471], [8.328, 2.765, 7.598], [5.754, 4.946, 0.917], [2.298, 7.641, 9.598], [3.393, 11.127, 11.085], [8.179, 9.071, 5.168], [8.707, 3.779, 10.284], [0.877, 9.667, 2.842], [7.862, 4.296, 5.095], [5.111, 8.493, 5.716], [1.853, 4.92, 4.916], [8.774, 6.795, 9.36]]}}, "structure_relaxed_by_dft": {"cubic_cell_side_angstrom": 11.268, "positions_angstrom": {"B": [[3.11, 5.719, 0.272], [1.524, 7.208, 3.656], [7.227, 2.935, 1.207], [3.896, 6.524, 4.152], [10.912, 8.485, 10.307], [6.075, 5.609, 3.416], [8.302, 2.104, 3.326], [5.942, 0.182, 10.761], [7.789, 0.049, 6.879], [10.71, 10.466, 0.578], [5.984, 11.069, 8.504], [1.143, 2.879, 3.385], [4.339, 9.245, 8.312], [6.639, 7.17, 10.961]], "K": [[11.107, 0.976, 5.826], [4.784, 5.035, 6.875]], "O": [[5.993, 3.343, 0.739], [10.224, 9.378, 11.002], [2.756, 0.378, 1.265], [2.283, 0.145, 10.013], [3.122, 6.84, 10.771], [9.008, 0.987, 3.669], [9.029, 5.416, 5.462], [5.941, 7.95, 0.575], [2.356, 10.099, 3.448], [9.604, 10.834, 1.49], [8.493, 9.656, 3.693], [0.628, 10.039, 1.341], [8.39, 1.222, 7.213], [3.391, 5.129, 4.443], [0.656, 8.147, 3.199], [10.232, 7.549, 9.528], [9.966, 3.15, 7.511], [1.638, 1.59, 3.381], [1.921, 4.998, 6.532], [10.216, 3.142, 10.141], [1.026, 8.435, 10.273], [6.677, 5.226, 2.238], [4.924, 9.547, 2.511], [8.925, 5.384, 10.116], [1.148, 3.51, 4.599], [5.044, 6.436, 3.303], [4.448, 9.823, 5.055], [7.571, 7.655, 10.083], [6.646, 0.342, 9.569], [0.77, 3.505, 2.226], [8.497, 3.216, 4.119], [1.87, 6.677, 8.467], [6.351, 10.543, 0.431], [6.546, 5.073, 4.615], [4.213, 5.299, 0.946], [5.047, 8.585, 7.355], [3.265, 8.722, 8.923], [6.504, 11.04, 7.247], [10.984, 10.531, 3.743], [8.498, 10.421, 6.151], [11.049, 0.357, 11.001], [8.328, 3.348, 0.518], [6.402, 5.81, 10.944], [4.764, 10.481, 8.734], [2.867, 7.327, 3.511], [4.141, 0.675, 3.423], [7.391, 2.142, 2.305], [4.333, 7.156, 5.423], [8.505, 6.609, 7.801], [4.738, 0.826, 10.887], [3.204, 2.848, 1.799], [0.576, 1.695, 8.781], [1.999, 4.922, 0.379], [6.724, 8.5, 5.332], [7.479, 3.593, 6.521], [10.97, 6.342, 6.964], [7.836, 3.183, 9.092], [9.295, 8.006, 5.678], [1.482, 2.439, 11.075], [0.948, 6.12, 4.29], [3.931, 9.648, 0.101], [0.652, 4.422, 8.656]], "Si": [[3.958, 10.297, 3.588], [5.308, 9.385, 0.947], [11.035, 3.1, 8.764], [0.976, 1.09, 10.29], [0.972, 5.648, 7.663], [1.868, 3.432, 1.003], [9.459, 6.607, 6.47], [9.497, 10.795, 3.063], [3.007, 1.374, 2.488], [8.369, 2.784, 7.613], [5.765, 4.951, 0.904], [2.289, 7.681, 9.654], [3.405, 11.174, 11.139], [8.214, 9.113, 5.192], [8.759, 3.802, 10.314], [0.877, 9.719, 2.873], [7.901, 4.331, 5.112], [5.139, 8.512, 5.736], [1.863, 4.948, 4.915], [8.805, 6.826, 9.397]]}}, "run_times": ["melt and quench on the learned potential PET-MAD-S 1.6 (with VASP's single points, to correct its pressure), 6 runs (97 to 102 atoms): 4,079 to 6,025 s each on 4 vCPUs (AMD EPYC, Intel Xeon).", "r²SCAN+rVV10 relaxation in VASP, 6 runs (97 to 102 atoms): 305 to 614 s each on 16 vCPUs (AMD EPYC, Intel Xeon).", "r²SCAN response to a field in VASP, 4 runs (97 to 102 atoms): 855 to 1,726 s each on 16 vCPUs (AMD EPYC, Intel Xeon).", "r²SCAN response to a field in VASP (again, by damped steps, as the Born charges had missed their sum rule), 3 runs (97 to 102 atoms): 949 to 1,409 s each on 16 vCPUs (AMD EPYC, Intel Xeon).", "r²SCAN+rVV10 force constants in VASP, 4 runs (97 to 102 atoms): 455 to 861 s each on 16 vCPUs (AMD EPYC).", "r²SCAN+rVV10 elastic constants in VASP, 6 runs (97 to 102 atoms): 693 to 1,044 s each on 16 vCPUs (AMD EPYC, Intel Xeon).", "HSE06 levels in VASP, 4 runs (97 to 102 atoms): 126 to 183 s each on 16 vCPUs (AMD EPYC, Intel Xeon).", "r²SCAN optical spectrum in VASP, 4 runs (97 to 102 atoms): 366 to 497 s each on 16 vCPUs (AMD EPYC, Intel Xeon)."]}